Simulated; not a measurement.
{"fragment": "SiI2OCH(CH2N(CH3)2)(CH3)", "formula": "SiC5H12NOI2", "face": "NiSi(111)", "about": "Part of a network of reactions for the thermal atomic layer deposition of NiSi on itself. The slab was cut from the crystal at rev-vdW-DF2's lattice (a = 5.156, b = 3.364, c = 5.600 Å), and is 8.2 Å thick, with its lowest 57% of atoms held and Ni and Si outermost. In rev-vdW-DF2 it had the lowest surface energy, by only 1 to 3%, of 39 endings of 9 low-index faces that aren't polar, each in its smallest cell, at chemical potentials midway between those of the film's equilibria with its two neighbouring solids. In rev-vdW-DF2's tests of this slab with Cl, CO and an adatom, a finer k-mesh than the energies' moved an energy of adsorption by up to 0.01 eV (0.8%), a wider cell (where the site was the same) by 0.009 eV (0.7%), and more held layers by 0.03 eV (2.3%), where the percentages are of those energies' mean size.", "method": "Plane-wave PAW DFT. rev-vdW-DF2 made the structures and vibrations, from starts that learned potentials proposed, and r²SCAN+rVV10, optB88-vdW and RPBE are single points on those structures. optB88-vdW is close kin to rev-vdW-DF2, so their agreement shows little, and RPBE has no dispersion, so it binds large fragments too weakly. A star marks what is adsorbed. Each fragment is alone in its cell on a clean face, where a film that grows is crowded and rough. Energies are electronic, with no zero-point energy unless they say so. The slab is Ni56Si64, with its lowest 68 atoms held, in a cell of 1.54 nm² by 27.5 Å, with a dipole correction. Its k-mesh is 2×2 shifted for structures and 3×3 shifted for energies, which are extrapolated from a Gaussian smearing of 0.2 eV. Each energy had a search for lower electronic states. rev-vdW-DF2's also tested for a magnet, and the other methods have spin only where it found one. Free molecules and solids were relaxed in rev-vdW-DF2 too, in cells and meshes of their own, and each method has one cutoff for them and the slab. Atoms count as bonded within 1.22 times the sum of their covalent radii plus 0.1 Å, and hollows of different stacking aren't told apart. Wavenumbers are with the slab held still, so by the reduced mass the stretch of a bond to one of its atoms is too low, by up to about half where that atom is much the lighter.", "search": "The learned potential PET-MAD relaxed 112 starts, which were made by docking it at random sites. It then tried 96 changes to the lowest. Another learned potential relaxed 144 more starts. DFT relaxed 4 of the proposed structures.", "known_errors": ["Against 9 binding energies of H, O and small molecules on Ru, Rh and Ir, derived from measurements, the mean absolute error was 0.33 eV (29% of the mean size) in rev-vdW-DF2, 0.49 (43%) in r²SCAN+rVV10, 0.33 (29%) in optB88-vdW and 0.29 (25%) in RPBE. In rev-vdW-DF2, all of them were too strong. RPBE's error is mostly that of NH₃ and two alkanes, which it binds too weakly or not at all. In rev-vdW-DF2, 7 differences between them of over 0.2 eV (0.61 on average) were 25% off, and 100% had the right sign. So rev-vdW-DF2 missed our pass mark (0.2 eV and 25%, with differences under 50% off and 85% right in sign). Trends between faces are barely tested. No measured case had a halogen, a precursor or a large ligand, or was on Mo or a compound.", "A random 75 early fragments were searched again, about three times as hard and from another seed. In rev-vdW-DF2 that found a state over 0.1 eV lower (3% of a mean formation energy) in 6 of them, by at most 0.8 eV. The larger ones among them had had about 50 to 65 starts on PET-MAD, where later ones have 112."], "first_starts_that_became_something_else_on_PET-MAD": {"SiIOCH(CH2N(CH3)2)(CH3)* + I*": 26, "cyclo[CH(CH3)CH2N(CH3)2SiIO]* + I*": 5, "dmap* + 2 I* + Si*": 1, "SiOCH(CH2N(CH3)2)(CH3)* + 2 I*": 1}, "formation_energy_eV": {"reaction": "5 CH4(g) + NH3(g) + H2O(g) + SiH4(g) + 2 HI(g) → SiI2OCH(CH2N(CH3)2)(CH3)* + 9.5 H2(g)", "rev-vdW-DF2": -0.01, "r²SCAN+rVV10": 0.2, "optB88-vdW": -0.18, "RPBE": 3.58, "range": "3.76 eV, 379% of their mean size (0.38 eV without RPBE)", "signs": "differ"}, "in_rev-vdW-DF2": {"bonded": "N to 1 Si; Si to 1 Ni; I to 1 Si", "bonds_to_the_slab_Å": {"N10–Si(s)": [2.08], "Si20–Ni(s)": [2.21], "I22–Si(s)": [2.77]}, "own_bonds_Å": {"C1–C5": 1.52, "C5–C7": 1.54, "C7–N10": 1.5, "N10–C11": 1.49, "N10–C15": 1.49, "C5–O19": 1.44, "O19–Si20": 1.67, "Si20–I21": 2.53, "Si20–I22": 2.71}, "bader_charge_e": -0.19, "bader_charges_e": {"C1": 0.03, "C5": 0.49, "C7": 0.24, "N10": -1.11, "C11": 0.27, "C15": 0.27, "O19": -1.33, "Si20": 1.5, "I21": -0.48, "I22": -0.38}, "work_function_eV": {"clean": 4.92, "with_it": 4.11}, "d_band_centre_of_the_bonded_atoms_when_clean_eV": -2.01, "largest_move_of_a_slab_atom_Å": 0.16, "wavenumbers_cm-1": "21 27 40 54 65 69 84 93 116 125 147 164 205 236 250 251 270 276 332 350 370 383 395 433 461 538 717 778 854 878 954 963 988 1050 1068 1072 1115 1159 1167 1216 1278 1318 1339 1353 1381 1385 1403 1416 1420 1424 1434 1440 1446 1450 2909 2933 2936 2942 2949 2990 3011 3018 3025 3026 3030 3034", "poses_and_their_eV_above_it_on_the_structures_mesh": [["N to 1 Si; Si to 1 Ni; I to 1 Si", 0.0], ["N to 1 Si; Si to 1 Ni and 1 Si; I to 1 Si", 0.03], ["N to 1 Si; Si to 2 Si", 0.26]], "structure_Å": "C1 0.00 0.00 4.73; H2 -0.57 0.56 5.48; H3 0.12 -1.03 5.09; H4 0.99 0.46 4.62; C5 -0.74 0.04 3.40; H6 -1.74 -0.43 3.52; C7 0.00 -0.56 2.20; H8 -0.55 -0.22 1.31; H9 1.01 -0.12 2.14; N10 0.14 -2.05 2.05; C11 1.39 -2.55 2.69; H12 1.36 -2.36 3.77; H13 2.26 -2.05 2.23; H14 1.47 -3.63 2.51; C15 -1.01 -2.78 2.65; H16 -0.99 -2.68 3.74; H17 -1.95 -2.38 2.25; H18 -0.94 -3.84 2.37; O19 -0.92 1.42 3.05; Si20 -2.14 2.04 2.09; I21 -4.22 1.63 3.47; I22 -1.45 4.61 2.56; Si(s) 0.25 -2.39 0.01; Ni(s) -2.23 1.83 -0.11; Si(s) -0.96 3.80 -0.04"}, "run_times": ["a search for a fragment's poses with the learned potential PET-MAD (142 atoms): 2,059 s on 16 vCPUs (Intel Xeon).", "relaxations with a learned potential, and not DFT (142 atoms): 28 s on one shared H100.", "rev-vdW-DF2 relaxation of a slab, 5 runs (120 to 142 atoms): 55 to 662 s each on 16 vCPUs (AMD EPYC, Intel Xeon).", "rev-vdW-DF2 single point on a slab, with a search for lower electronic states, 3 runs (120 to 142 atoms): 36 to 737 s each on 16 vCPUs (AMD EPYC).", "r²SCAN+rVV10 single point on a slab, with a search for lower electronic states, 2 runs (120 to 142 atoms): 214 to 405 s each on 16 vCPUs (AMD EPYC).", "optB88-vdW single point on a slab, with a search for lower electronic states, 2 runs (120 to 142 atoms): 69 to 148 s each on 16 vCPUs (AMD EPYC, Intel Xeon).", "RPBE single point on a slab, with a search for lower electronic states, 2 runs (120 to 142 atoms): 54 to 404 s each on 16 vCPUs (AMD EPYC, Intel Xeon).", "rev-vdW-DF2 force constants of an adsorbate by finite differences in the DFT code, 4 runs (142 atoms): 859 to 2,739 s each on 16 vCPUs (AMD EPYC)."]}